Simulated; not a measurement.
{"formula": "La2MgAs2", "space_group": "P4/mbm", "property": "plasma frequency and Fermi velocity", "method": {"name": "r²SCAN+rVV10", "program": "The DFT code and BoltzTraP2 26.3.1", "known_error": "In our tests on 28 metals, its plasma frequencies missed the measured ones by 13% in the median and were mostly too high, most of all in the magnets Fe and FeSn, at 1.7 and 2.6 times the measured."}, "notes": ["BoltzTraP2 interpolated the bands from 539 irreducible k-points. The sums over the Fermi surface are at 300 K, without spin–orbit coupling. The plasma frequency is Drude's, unscreened. All electrons are taken to have one mean free path λ, which isn't calculated. Correlations that make electrons heavier are left out."], "values": {"plasma_frequency_eV": 1.56, "rms_fermi_velocity_1e5_m_per_s": 4.53, "resistivity_times_mean_free_path_1e-16_ohm_m2": 95.9, "lowest_plasma_frequency_eV": 1.52, "highest_plasma_frequency_eV": 1.63, "resistivity_times_mean_free_path_along_best_axis_1e-16_ohm_m2": 86.1, "resistivity_times_mean_free_path_along_worst_axis_1e-16_ohm_m2": 102}, "structure": {"cell": {"a": 7.916, "c": 4.12}, "sites": [["La", "4g", 0.1514, 0.6514, 0], ["Mg", "2b", 0, 0, 0.5], ["As", "4h", 0.341, 0.841, 0.5]], "relaxed_in": "r²SCAN+rVV10", "starting_structure": "a calculated one from the Alexandria database"}, "ground_state": {"method": "r²SCAN+rVV10", "program": "dft", "energy_above_hull_meV_per_atom": 126, "magnetic_order": "none"}, "notes_on_the_results": {"notes": ["The plasma frequency is 1.52 eV in the ab plane and 1.63 along c, with a root mean square of 1.56. On their own k-mesh, these sums have 0.12 states per eV and atom at the Fermi level.", "The resistivity times λ is 102 × 10⁻¹⁶ Ω m² in the ab plane and 86.1 along c, with a harmonic mean of 95.9."]}, "run_times": {"this_property": ["r²SCAN+rVV10 single point with band energies, 7 runs (10 atoms, 180 k-points): from 9 s (bands at 42 k-points) to 32 s (bands at 539 k-points) on 16 vCPUs, summing to 2.2 min.", "BoltzTraP2, band interpolation and Boltzmann transport, 4 runs (10 atoms, 4 bands): from 3 s (42 irreducible k-points) to 5 s (539 irreducible k-points) on 4 vCPUs (AMD EPYC), summing to 14 s.", "Together these used 36 vCPU-minutes."]}}